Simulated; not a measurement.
{"series": "abstraction by a radical, as the reaction changes (crystal: Si; face: (001)-2×1; cover of the other sites: H; at a surface Ge atom next to Si)", "what_changes": "the reaction", "about": "These values are gathered from the members' own records, and the series may have further members that aren't given here. A pair of members is compared in the methods that have both. The methods disagree on it if two put it in opposite orders, each by more than any stated margin, and it's otherwise too close to tell if one is within that margin. Signs are counted likewise. A percentage is null where the mean size is within the margin. Agreement between methods doesn't show that they're right.", "quantities": [{"quantity": "the barrier from the lowest earlier minimum on the surface to the saddle, in eV", "methods_and_checks": ["Plane-wave PAW DFT on slabs in VASP 6.6.1, with no zero-point terms. A learned potential proposed the structures, r²SCAN+rVV10 converged them, and any other method is a single point on those. This sort of step missed our check against measurements. Against 3 measured activation energies for an H atom to take hydrogen from silicon or diamond, with zero-point terms added and the lowest of our mechanisms for each, r²SCAN+rVV10 was off by 0.15 eV on average (131% of their mean size), and too low in each. Most of that error is diamond's, as silicon has almost no barrier. These checks, and any counts of repeated searches, are from calculations in our DFT code, another code. On our DFT code's structures for 81 cases, VASP's barriers and energies differed from that code's by a mean 0.016 eV in r²SCAN+rVV10 (1.4% of their mean size), by 0.009 eV or less in HSE06-D3(BJ) and RPBE (under 1%), and by 0.031 eV in rev-vdW-DF2 (3%). In the 38 quickest of 64 cases that were repeated whole, r²SCAN+rVV10's values differed by a median 0.013 eV (1%). But three of those searches ended with another path or site, and had values up to fourfold, or 1.5 eV, apart. RPBE has no dispersion term, so can put a state that dispersion binds, as it does a large adsorbed molecule, far too high. The methods' agreement is therefore also counted without it. A value “on a cluster” is a hybrid's on the slab, corrected to the named method on a cluster that is cut from it, and so isn't independent of that hybrid's."], "members": [{"member": "CH₃(g) + H* → CH₄(g)", "r²SCAN+rVV10": 0.03, "CCSD(T) on a cluster": 0.12, "HSE06-D3(BJ)": 0.05, "rev-vdW-DF2": -0.02, "RPBE": -0.1, "ωB97M-V on a cluster": 0.11}, {"member": "GeH₃(g) + H* → GeH₄(g)", "note": "Its own record lists a doubt.", "r²SCAN+rVV10": 0.02, "CCSD(T) on a cluster": 0.09, "HSE06-D3(BJ)": 0.03, "rev-vdW-DF2": 0.0, "RPBE": 0.01, "ωB97M-V on a cluster": 0.07}], "agreement": {"margin": 0.03, "all methods but CCSD(T) on a cluster and RPBE and ωB97M-V on a cluster": {"on_each_member's_sign": {"agree": 0, "disagree": 0, "too_close_to_tell": 2}, "on_each_pair's_order": {"agree": 0, "disagree": 0, "too_close_to_tell": 1}}, "all methods": {"on_each_member's_sign": {"agree": 0, "disagree": 1, "too_close_to_tell": 1}, "on_each_pair's_order": {"agree": 0, "disagree": 1}}, "HSE06-D3(BJ) against r²SCAN+rVV10": {"on_each_member's_sign": {"agree": 0, "disagree": 0, "too_close_to_tell": 2}, "on_each_pair's_order": {"agree": 0, "disagree": 0, "too_close_to_tell": 1}, "mean_difference": 0.015, "mean_absolute_difference_as_percent_of_the_mean_size": null, "mean_absolute_difference_in_changes_between_members_as_percent_of_their_mean_size": null}, "rev-vdW-DF2 against r²SCAN+rVV10": {"on_each_member's_sign": {"agree": 0, "disagree": 0, "too_close_to_tell": 2}, "on_each_pair's_order": {"agree": 0, "disagree": 0, "too_close_to_tell": 1}, "mean_difference": -0.035, "mean_absolute_difference_as_percent_of_the_mean_size": null, "mean_absolute_difference_in_changes_between_members_as_percent_of_their_mean_size": null}, "CCSD(T) on a cluster against r²SCAN+rVV10": {"on_each_member's_sign": {"agree": 0, "disagree": 0, "too_close_to_tell": 2}, "on_each_pair's_order": {"agree": 0, "disagree": 0, "too_close_to_tell": 1}, "mean_difference": 0.08, "mean_absolute_difference_as_percent_of_the_mean_size": null, "mean_absolute_difference_in_changes_between_members_as_percent_of_their_mean_size": null}, "RPBE against r²SCAN+rVV10": {"on_each_member's_sign": {"agree": 0, "disagree": 0, "too_close_to_tell": 2}, "on_each_pair's_order": {"agree": 0, "disagree": 0, "too_close_to_tell": 1}, "mean_difference": -0.07, "mean_absolute_difference_as_percent_of_the_mean_size": null, "mean_absolute_difference_in_changes_between_members_as_percent_of_their_mean_size": null}, "ωB97M-V on a cluster against r²SCAN+rVV10": {"on_each_member's_sign": {"agree": 0, "disagree": 0, "too_close_to_tell": 2}, "on_each_pair's_order": {"agree": 0, "disagree": 0, "too_close_to_tell": 1}, "mean_difference": 0.065, "mean_absolute_difference_as_percent_of_the_mean_size": null, "mean_absolute_difference_in_changes_between_members_as_percent_of_their_mean_size": null}}}, {"quantity": "the largest rise on the whole way from the reactants to the products, any desorption included, in eV", "methods_and_checks": ["Plane-wave PAW DFT on slabs in VASP 6.6.1, with no zero-point terms. A learned potential proposed the structures, r²SCAN+rVV10 converged them, and any other method is a single point on those. This sort of step missed our check against measurements. Against 3 measured activation energies for an H atom to take hydrogen from silicon or diamond, with zero-point terms added and the lowest of our mechanisms for each, r²SCAN+rVV10 was off by 0.15 eV on average (131% of their mean size), and too low in each. Most of that error is diamond's, as silicon has almost no barrier. These checks, and any counts of repeated searches, are from calculations in our DFT code, another code. On our DFT code's structures for 81 cases, VASP's barriers and energies differed from that code's by a mean 0.016 eV in r²SCAN+rVV10 (1.4% of their mean size), by 0.009 eV or less in HSE06-D3(BJ) and RPBE (under 1%), and by 0.031 eV in rev-vdW-DF2 (3%). In the 38 quickest of 64 cases that were repeated whole, r²SCAN+rVV10's values differed by a median 0.013 eV (1%). But three of those searches ended with another path or site, and had values up to fourfold, or 1.5 eV, apart. RPBE has no dispersion term, so can put a state that dispersion binds, as it does a large adsorbed molecule, far too high. The methods' agreement is therefore also counted without it. A value “on a cluster” is a hybrid's on the slab, corrected to the named method on a cluster that is cut from it, and so isn't independent of that hybrid's."], "members": [{"member": "CH₃(g) + H* → CH₄(g)", "r²SCAN+rVV10": 0.13, "CCSD(T) on a cluster": 0.15, "HSE06-D3(BJ)": 0.17, "rev-vdW-DF2": 0.14, "RPBE": 0.13, "ωB97M-V on a cluster": 0.15}, {"member": "GeH₃(g) + H* → GeH₄(g)", "note": "Its own record lists a doubt.", "r²SCAN+rVV10": 0.15, "CCSD(T) on a cluster": 0.2, "HSE06-D3(BJ)": 0.25, "rev-vdW-DF2": 0.18, "RPBE": 0.13, "ωB97M-V on a cluster": 0.21}], "agreement": {"margin": 0.03, "all methods but CCSD(T) on a cluster and RPBE and ωB97M-V on a cluster": {"on_each_member's_sign": {"agree": 2, "disagree": 0}, "on_each_pair's_order": {"agree": 0, "disagree": 0, "too_close_to_tell": 1}}, "all methods": {"on_each_member's_sign": {"agree": 2, "disagree": 0}, "on_each_pair's_order": {"agree": 0, "disagree": 0, "too_close_to_tell": 1}}, "HSE06-D3(BJ) against r²SCAN+rVV10": {"on_each_member's_sign": {"agree": 2, "disagree": 0}, "on_each_pair's_order": {"agree": 0, "disagree": 0, "too_close_to_tell": 1}, "mean_difference": 0.07, "mean_absolute_difference_as_percent_of_the_mean_size": 50.0, "mean_absolute_difference_in_changes_between_members_as_percent_of_their_mean_size": null}, "rev-vdW-DF2 against r²SCAN+rVV10": {"on_each_member's_sign": {"agree": 2, "disagree": 0}, "on_each_pair's_order": {"agree": 0, "disagree": 0, "too_close_to_tell": 1}, "mean_difference": 0.02, "mean_absolute_difference_as_percent_of_the_mean_size": 14.3, "mean_absolute_difference_in_changes_between_members_as_percent_of_their_mean_size": null}, "CCSD(T) on a cluster against r²SCAN+rVV10": {"on_each_member's_sign": {"agree": 2, "disagree": 0}, "on_each_pair's_order": {"agree": 0, "disagree": 0, "too_close_to_tell": 1}, "mean_difference": 0.035, "mean_absolute_difference_as_percent_of_the_mean_size": 25.0, "mean_absolute_difference_in_changes_between_members_as_percent_of_their_mean_size": null}, "RPBE against r²SCAN+rVV10": {"on_each_member's_sign": {"agree": 2, "disagree": 0}, "on_each_pair's_order": {"agree": 0, "disagree": 0, "too_close_to_tell": 1}, "mean_difference": -0.01, "mean_absolute_difference_as_percent_of_the_mean_size": 7.1, "mean_absolute_difference_in_changes_between_members_as_percent_of_their_mean_size": null}, "ωB97M-V on a cluster against r²SCAN+rVV10": {"on_each_member's_sign": {"agree": 2, "disagree": 0}, "on_each_pair's_order": {"agree": 0, "disagree": 0, "too_close_to_tell": 1}, "mean_difference": 0.04, "mean_absolute_difference_as_percent_of_the_mean_size": 28.6, "mean_absolute_difference_in_changes_between_members_as_percent_of_their_mean_size": null}}}, {"quantity": "the saddle's energy from the gas, in eV", "methods_and_checks": ["Plane-wave PAW DFT on slabs in VASP 6.6.1, with no zero-point terms. A learned potential proposed the structures, r²SCAN+rVV10 converged them, and any other method is a single point on those. This sort of step missed our check against measurements. Against 3 measured activation energies for an H atom to take hydrogen from silicon or diamond, with zero-point terms added and the lowest of our mechanisms for each, r²SCAN+rVV10 was off by 0.15 eV on average (131% of their mean size), and too low in each. Most of that error is diamond's, as silicon has almost no barrier. These checks, and any counts of repeated searches, are from calculations in our DFT code, another code. On our DFT code's structures for 81 cases, VASP's barriers and energies differed from that code's by a mean 0.016 eV in r²SCAN+rVV10 (1.4% of their mean size), by 0.009 eV or less in HSE06-D3(BJ) and RPBE (under 1%), and by 0.031 eV in rev-vdW-DF2 (3%). In the 38 quickest of 64 cases that were repeated whole, r²SCAN+rVV10's values differed by a median 0.013 eV (1%). But three of those searches ended with another path or site, and had values up to fourfold, or 1.5 eV, apart. RPBE has no dispersion term, so can put a state that dispersion binds, as it does a large adsorbed molecule, far too high. The methods' agreement is therefore also counted without it. A value “on a cluster” is a hybrid's on the slab, corrected to the named method on a cluster that is cut from it, and so isn't independent of that hybrid's."], "members": [{"member": "CH₃(g) + H* → CH₄(g)", "r²SCAN+rVV10": -0.08, "CCSD(T) on a cluster": -0.02, "HSE06-D3(BJ)": -0.11, "rev-vdW-DF2": -0.16, "RPBE": 0.04, "ωB97M-V on a cluster": -0.04}, {"member": "GeH₃(g) + H* → GeH₄(g)", "note": "Its own record lists a doubt.", "r²SCAN+rVV10": -0.19, "CCSD(T) on a cluster": -0.21, "HSE06-D3(BJ)": -0.3, "rev-vdW-DF2": -0.23, "RPBE": 0.13, "ωB97M-V on a cluster": -0.22}], "agreement": {"margin": 0.03, "all methods but CCSD(T) on a cluster and RPBE and ωB97M-V on a cluster": {"on_each_member's_sign": {"agree": 2, "disagree": 0}, "on_each_pair's_order": {"agree": 1, "disagree": 0}}, "all methods": {"on_each_member's_sign": {"agree": 0, "disagree": 2}, "on_each_pair's_order": {"agree": 0, "disagree": 1}}, "HSE06-D3(BJ) against r²SCAN+rVV10": {"on_each_member's_sign": {"agree": 2, "disagree": 0}, "on_each_pair's_order": {"agree": 1, "disagree": 0}, "mean_difference": -0.07, "mean_absolute_difference_as_percent_of_the_mean_size": 51.9, "mean_absolute_difference_in_changes_between_members_as_percent_of_their_mean_size": 72.7}, "rev-vdW-DF2 against r²SCAN+rVV10": {"on_each_member's_sign": {"agree": 2, "disagree": 0}, "on_each_pair's_order": {"agree": 1, "disagree": 0}, "mean_difference": -0.06, "mean_absolute_difference_as_percent_of_the_mean_size": 44.4, "mean_absolute_difference_in_changes_between_members_as_percent_of_their_mean_size": 36.4}, "CCSD(T) on a cluster against r²SCAN+rVV10": {"on_each_member's_sign": {"agree": 1, "disagree": 0, "too_close_to_tell": 1}, "on_each_pair's_order": {"agree": 1, "disagree": 0}, "mean_difference": 0.02, "mean_absolute_difference_as_percent_of_the_mean_size": 29.6, "mean_absolute_difference_in_changes_between_members_as_percent_of_their_mean_size": 72.7}, "RPBE against r²SCAN+rVV10": {"on_each_member's_sign": {"agree": 0, "disagree": 2}, "on_each_pair's_order": {"agree": 0, "disagree": 1}, "mean_difference": 0.22, "mean_absolute_difference_as_percent_of_the_mean_size": 163.0, "mean_absolute_difference_in_changes_between_members_as_percent_of_their_mean_size": 181.8}, "ωB97M-V on a cluster against r²SCAN+rVV10": {"on_each_member's_sign": {"agree": 2, "disagree": 0}, "on_each_pair's_order": {"agree": 1, "disagree": 0}, "mean_difference": 0.005, "mean_absolute_difference_as_percent_of_the_mean_size": 25.9, "mean_absolute_difference_in_changes_between_members_as_percent_of_their_mean_size": 63.6}}}, {"quantity": "the adsorption energy, in eV", "methods_and_checks": ["Plane-wave PAW DFT on slabs in VASP 6.6.1, with no zero-point terms. A learned potential proposed the structures, r²SCAN+rVV10 converged them, and any other method is a single point on those. This sort of step missed our check against measurements. Against 3 measured activation energies for an H atom to take hydrogen from silicon or diamond, with zero-point terms added and the lowest of our mechanisms for each, r²SCAN+rVV10 was off by 0.15 eV on average (131% of their mean size), and too low in each. Most of that error is diamond's, as silicon has almost no barrier. These checks, and any counts of repeated searches, are from calculations in our DFT code, another code. On our DFT code's structures for 81 cases, VASP's barriers and energies differed from that code's by a mean 0.016 eV in r²SCAN+rVV10 (1.4% of their mean size), by 0.009 eV or less in HSE06-D3(BJ) and RPBE (under 1%), and by 0.031 eV in rev-vdW-DF2 (3%). In the 38 quickest of 64 cases that were repeated whole, r²SCAN+rVV10's values differed by a median 0.013 eV (1%). But three of those searches ended with another path or site, and had values up to fourfold, or 1.5 eV, apart. RPBE has no dispersion term, so can put a state that dispersion binds, as it does a large adsorbed molecule, far too high. The methods' agreement is therefore also counted without it. A value “on a cluster” is a hybrid's on the slab, corrected to the named method on a cluster that is cut from it, and so isn't independent of that hybrid's."], "members": [{"member": "CH₃(g) + H* → CH₄(g)", "r²SCAN+rVV10": -0.11, "CCSD(T) on a cluster": -0.14, "HSE06-D3(BJ)": -0.16, "rev-vdW-DF2": -0.14, "RPBE": 0.13, "ωB97M-V on a cluster": -0.15}, {"member": "GeH₃(g) + H* → GeH₄(g)", "note": "Its own record lists a doubt.", "r²SCAN+rVV10": -0.21, "CCSD(T) on a cluster": -0.29, "HSE06-D3(BJ)": -0.33, "rev-vdW-DF2": -0.23, "RPBE": 0.11, "ωB97M-V on a cluster": -0.3}], "agreement": {"margin": 0.03, "all methods but CCSD(T) on a cluster and RPBE and ωB97M-V on a cluster": {"on_each_member's_sign": {"agree": 2, "disagree": 0}, "on_each_pair's_order": {"agree": 1, "disagree": 0}}, "all methods": {"on_each_member's_sign": {"agree": 0, "disagree": 2}, "on_each_pair's_order": {"agree": 0, "disagree": 0, "too_close_to_tell": 1}}, "HSE06-D3(BJ) against r²SCAN+rVV10": {"on_each_member's_sign": {"agree": 2, "disagree": 0}, "on_each_pair's_order": {"agree": 1, "disagree": 0}, "mean_difference": -0.085, "mean_absolute_difference_as_percent_of_the_mean_size": 53.1, "mean_absolute_difference_in_changes_between_members_as_percent_of_their_mean_size": 70.0}, "rev-vdW-DF2 against r²SCAN+rVV10": {"on_each_member's_sign": {"agree": 2, "disagree": 0}, "on_each_pair's_order": {"agree": 1, "disagree": 0}, "mean_difference": -0.025, "mean_absolute_difference_as_percent_of_the_mean_size": 15.6, "mean_absolute_difference_in_changes_between_members_as_percent_of_their_mean_size": 10.0}, "CCSD(T) on a cluster against r²SCAN+rVV10": {"on_each_member's_sign": {"agree": 2, "disagree": 0}, "on_each_pair's_order": {"agree": 1, "disagree": 0}, "mean_difference": -0.055, "mean_absolute_difference_as_percent_of_the_mean_size": 34.4, "mean_absolute_difference_in_changes_between_members_as_percent_of_their_mean_size": 50.0}, "RPBE against r²SCAN+rVV10": {"on_each_member's_sign": {"agree": 0, "disagree": 2}, "on_each_pair's_order": {"agree": 0, "disagree": 0, "too_close_to_tell": 1}, "mean_difference": 0.28, "mean_absolute_difference_as_percent_of_the_mean_size": 175.0, "mean_absolute_difference_in_changes_between_members_as_percent_of_their_mean_size": 80.0}, "ωB97M-V on a cluster against r²SCAN+rVV10": {"on_each_member's_sign": {"agree": 2, "disagree": 0}, "on_each_pair's_order": {"agree": 1, "disagree": 0}, "mean_difference": -0.065, "mean_absolute_difference_as_percent_of_the_mean_size": 40.6, "mean_absolute_difference_in_changes_between_members_as_percent_of_their_mean_size": 50.0}}}, {"quantity": "the reaction energy, in eV", "methods_and_checks": ["Plane-wave PAW DFT on slabs in VASP 6.6.1, with no zero-point terms. A learned potential proposed the structures, r²SCAN+rVV10 converged them, and any other method is a single point on those. This sort of step missed our check against measurements. Against 3 measured activation energies for an H atom to take hydrogen from silicon or diamond, with zero-point terms added and the lowest of our mechanisms for each, r²SCAN+rVV10 was off by 0.15 eV on average (131% of their mean size), and too low in each. Most of that error is diamond's, as silicon has almost no barrier. These checks, and any counts of repeated searches, are from calculations in our DFT code, another code. On our DFT code's structures for 81 cases, VASP's barriers and energies differed from that code's by a mean 0.016 eV in r²SCAN+rVV10 (1.4% of their mean size), by 0.009 eV or less in HSE06-D3(BJ) and RPBE (under 1%), and by 0.031 eV in rev-vdW-DF2 (3%). In the 38 quickest of 64 cases that were repeated whole, r²SCAN+rVV10's values differed by a median 0.013 eV (1%). But three of those searches ended with another path or site, and had values up to fourfold, or 1.5 eV, apart. RPBE has no dispersion term, so can put a state that dispersion binds, as it does a large adsorbed molecule, far too high. The methods' agreement is therefore also counted without it. A value “on a cluster” is a hybrid's on the slab, corrected to the named method on a cluster that is cut from it, and so isn't independent of that hybrid's."], "members": [{"member": "CH₃(g) + H* → CH₄(g)", "r²SCAN+rVV10": -1.46, "CCSD(T) on a cluster": -1.49, "HSE06-D3(BJ)": -1.57, "rev-vdW-DF2": -1.62, "RPBE": -1.62, "ωB97M-V on a cluster": -1.58}, {"member": "GeH₃(g) + H* → GeH₄(g)", "note": "Its own record lists a doubt.", "r²SCAN+rVV10": -0.53, "CCSD(T) on a cluster": -0.55, "HSE06-D3(BJ)": -0.55, "rev-vdW-DF2": -0.58, "RPBE": -0.58, "ωB97M-V on a cluster": -0.54}], "agreement": {"margin": 0.03, "all methods but CCSD(T) on a cluster and RPBE and ωB97M-V on a cluster": {"on_each_member's_sign": {"agree": 2, "disagree": 0}, "on_each_pair's_order": {"agree": 1, "disagree": 0}}, "all methods": {"on_each_member's_sign": {"agree": 2, "disagree": 0}, "on_each_pair's_order": {"agree": 1, "disagree": 0}}, "HSE06-D3(BJ) against r²SCAN+rVV10": {"on_each_member's_sign": {"agree": 2, "disagree": 0}, "on_each_pair's_order": {"agree": 1, "disagree": 0}, "mean_difference": -0.065, "mean_absolute_difference_as_percent_of_the_mean_size": 6.5, "mean_absolute_difference_in_changes_between_members_as_percent_of_their_mean_size": 9.7}, "rev-vdW-DF2 against r²SCAN+rVV10": {"on_each_member's_sign": {"agree": 2, "disagree": 0}, "on_each_pair's_order": {"agree": 1, "disagree": 0}, "mean_difference": -0.105, "mean_absolute_difference_as_percent_of_the_mean_size": 10.6, "mean_absolute_difference_in_changes_between_members_as_percent_of_their_mean_size": 11.8}, "CCSD(T) on a cluster against r²SCAN+rVV10": {"on_each_member's_sign": {"agree": 2, "disagree": 0}, "on_each_pair's_order": {"agree": 1, "disagree": 0}, "mean_difference": -0.025, "mean_absolute_difference_as_percent_of_the_mean_size": 2.5, "mean_absolute_difference_in_changes_between_members_as_percent_of_their_mean_size": 1.1}, "RPBE against r²SCAN+rVV10": {"on_each_member's_sign": {"agree": 2, "disagree": 0}, "on_each_pair's_order": {"agree": 1, "disagree": 0}, "mean_difference": -0.105, "mean_absolute_difference_as_percent_of_the_mean_size": 10.6, "mean_absolute_difference_in_changes_between_members_as_percent_of_their_mean_size": 11.8}, "ωB97M-V on a cluster against r²SCAN+rVV10": {"on_each_member's_sign": {"agree": 2, "disagree": 0}, "on_each_pair's_order": {"agree": 1, "disagree": 0}, "mean_difference": -0.065, "mean_absolute_difference_as_percent_of_the_mean_size": 6.5, "mean_absolute_difference_in_changes_between_members_as_percent_of_their_mean_size": 11.8}}}]}